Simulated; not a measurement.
{"series": "Ions by the loss of OH from POₙ(OH), in the gas", "what_changes": "the number of O ligands, n", "about": "These values are gathered from the members' own records, and the series may have further members that aren't given here. A pair of members is compared in the methods that have both. The methods disagree on it if two put it in opposite orders, each by more than any stated margin, and it's otherwise too close to tell if one is within that margin. Signs are counted likewise. A percentage is null where the mean size is within the margin. Agreement between methods doesn't show that they're right.", "quantities": [{"quantity": "the threshold at 0 K of dissociative attachment, with the electron on what is lost, in eV", "methods_and_checks": ["A threshold is the least energy that an electron has to bring for the parts at rest, with no barrier or resonance calculated, and a negative one means that the step gives out energy. Single points in PySCF, in a triple-zeta basis with diffuse functions (quadruple zeta for CCSD(T)), on ωB97X-D3(BJ) structures, with a shared spin–orbit shift and, unless the value is vertical, zero-point energy. A member may never have been made. Each ion has the lowest form that any start reached. Other isomers weren't searched for, and may lie lower. Thresholds of attachment aren't checked against measurements."], "members": [{"member": "e⁻ + P(OH) → P + OH⁻", "ωB97M-V": 2.12, "PBE0-D3(BJ)": 2.18, "r²SCAN-D4": 2.15, "B2GP-PLYP-D3(BJ)": 1.96, "CCSD(T)": 1.85}, {"member": "e⁻ + PO(OH) → PO + OH⁻", "ωB97M-V": 3.1, "PBE0-D3(BJ)": 3.07, "r²SCAN-D4": 3.03, "B2GP-PLYP-D3(BJ)": 2.93, "CCSD(T)": 2.94}, {"member": "e⁻ + PO2(OH) → PO2 + OH⁻", "ωB97M-V": 2.84, "PBE0-D3(BJ)": 2.84, "r²SCAN-D4": 2.72, "B2GP-PLYP-D3(BJ)": 2.7, "CCSD(T)": 2.76}], "agreement": {"margin": 0.05, "all methods": {"on_each_member's_sign": {"agree": 3, "disagree": 0}, "on_each_pair's_order": {"agree": 3, "disagree": 0}}, "PBE0-D3(BJ) against ωB97M-V": {"on_each_member's_sign": {"agree": 3, "disagree": 0}, "on_each_pair's_order": {"agree": 3, "disagree": 0}, "mean_difference": 0.01, "mean_absolute_difference_as_percent_of_the_mean_size": 1.1, "mean_absolute_difference_in_changes_between_members_as_percent_of_their_mean_size": 9.2}, "r²SCAN-D4 against ωB97M-V": {"on_each_member's_sign": {"agree": 3, "disagree": 0}, "on_each_pair's_order": {"agree": 3, "disagree": 0}, "mean_difference": -0.0533, "mean_absolute_difference_as_percent_of_the_mean_size": 2.7, "mean_absolute_difference_in_changes_between_members_as_percent_of_their_mean_size": 15.3}, "B2GP-PLYP-D3(BJ) against ωB97M-V": {"on_each_member's_sign": {"agree": 3, "disagree": 0}, "on_each_pair's_order": {"agree": 3, "disagree": 0}, "mean_difference": -0.157, "mean_absolute_difference_as_percent_of_the_mean_size": 5.8, "mean_absolute_difference_in_changes_between_members_as_percent_of_their_mean_size": 3.1}, "CCSD(T) against ωB97M-V": {"on_each_member's_sign": {"agree": 3, "disagree": 0}, "on_each_pair's_order": {"agree": 3, "disagree": 0}, "mean_difference": -0.17, "mean_absolute_difference_as_percent_of_the_mean_size": 6.3, "mean_absolute_difference_in_changes_between_members_as_percent_of_their_mean_size": 19.4}}}, {"quantity": "the threshold at 0 K of dissociative ionisation, in eV", "methods_and_checks": ["A threshold is the least energy that an electron has to bring for the parts at rest, with no barrier or resonance calculated, and a negative one means that the step gives out energy. Single points in PySCF, in a triple-zeta basis with diffuse functions (quadruple zeta for CCSD(T)), on ωB97X-D3(BJ) structures, with a shared spin–orbit shift and, unless the value is vertical, zero-point energy. A member may never have been made. Each ion has the lowest form that any start reached. Other isomers weren't searched for, and may lie lower. The check that follows covers only the members that are marked as within it. On 16 measured thresholds of dissociative ionisation (of halomethanes, three hydrides and three carbonyls), ωB97M-V is off by a mean of 0.25 eV (2.1%), which passes the limit of 3% that was set beforehand, as do its trends."], "members": [{"member": "e⁻ + P(OH) → P⁺ + OH + 2 e⁻", "ωB97M-V": 14.07, "PBE0-D3(BJ)": 14.28, "r²SCAN-D4": 14.38, "B2GP-PLYP-D3(BJ)": 14.05, "CCSD(T)": 14.12}, {"member": "e⁻ + PO(OH) → PO⁺ + OH + 2 e⁻", "ωB97M-V": 13.1, "PBE0-D3(BJ)": 13.25, "r²SCAN-D4": 13.26, "B2GP-PLYP-D3(BJ)": 13.04, "CCSD(T)": 13.07}, {"member": "e⁻ + PO2(OH) → PO2⁺ + OH + 2 e⁻", "ωB97M-V": 15.34, "PBE0-D3(BJ)": 15.34, "r²SCAN-D4": 15.21, "B2GP-PLYP-D3(BJ)": 15.17, "CCSD(T)": 15.23}], "agreement": {"margin": 0.05, "all methods": {"on_each_member's_sign": {"agree": 3, "disagree": 0}, "on_each_pair's_order": {"agree": 3, "disagree": 0}}, "PBE0-D3(BJ) against ωB97M-V": {"on_each_member's_sign": {"agree": 3, "disagree": 0}, "on_each_pair's_order": {"agree": 3, "disagree": 0}, "mean_difference": 0.12, "mean_absolute_difference_as_percent_of_the_mean_size": 0.8, "mean_absolute_difference_in_changes_between_members_as_percent_of_their_mean_size": 9.4}, "r²SCAN-D4 against ωB97M-V": {"on_each_member's_sign": {"agree": 3, "disagree": 0}, "on_each_pair's_order": {"agree": 3, "disagree": 0}, "mean_difference": 0.113, "mean_absolute_difference_as_percent_of_the_mean_size": 1.4, "mean_absolute_difference_in_changes_between_members_as_percent_of_their_mean_size": 19.6}, "B2GP-PLYP-D3(BJ) against ωB97M-V": {"on_each_member's_sign": {"agree": 3, "disagree": 0}, "on_each_pair's_order": {"agree": 3, "disagree": 0}, "mean_difference": -0.0833, "mean_absolute_difference_as_percent_of_the_mean_size": 0.6, "mean_absolute_difference_in_changes_between_members_as_percent_of_their_mean_size": 6.7}, "CCSD(T) against ωB97M-V": {"on_each_member's_sign": {"agree": 3, "disagree": 0}, "on_each_pair's_order": {"agree": 3, "disagree": 0}, "mean_difference": -0.03, "mean_absolute_difference_as_percent_of_the_mean_size": 0.4, "mean_absolute_difference_in_changes_between_members_as_percent_of_their_mean_size": 7.1}}}, {"quantity": "the threshold at 0 K of dissociative attachment, with the electron on what remains, in eV", "methods_and_checks": ["A threshold is the least energy that an electron has to bring for the parts at rest, with no barrier or resonance calculated, and a negative one means that the step gives out energy. Single points in PySCF, in a triple-zeta basis with diffuse functions (quadruple zeta for CCSD(T)), on ωB97X-D3(BJ) structures, with a shared spin–orbit shift and, unless the value is vertical, zero-point energy. A member may never have been made. Each ion has the lowest form that any start reached. Other isomers weren't searched for, and may lie lower. Thresholds of attachment aren't checked against measurements."], "members": [{"member": "e⁻ + P(OH) → P⁻ + OH", "ωB97M-V": 3.04, "PBE0-D3(BJ)": 2.99, "r²SCAN-D4": 3.0, "B2GP-PLYP-D3(BJ)": 3.04, "CCSD(T)": 2.95}, {"member": "e⁻ + PO(OH) → PO⁻ + OH", "ωB97M-V": 3.75, "PBE0-D3(BJ)": 3.41, "r²SCAN-D4": 3.34, "B2GP-PLYP-D3(BJ)": 3.6, "CCSD(T)": 3.66}, {"member": "e⁻ + PO2(OH) → PO2⁻ + OH", "ωB97M-V": 1.11, "PBE0-D3(BJ)": 1.19, "r²SCAN-D4": 1.23, "B2GP-PLYP-D3(BJ)": 1.13, "CCSD(T)": 1.14}], "agreement": {"margin": 0.05, "all methods": {"on_each_member's_sign": {"agree": 3, "disagree": 0}, "on_each_pair's_order": {"agree": 3, "disagree": 0}}, "PBE0-D3(BJ) against ωB97M-V": {"on_each_member's_sign": {"agree": 3, "disagree": 0}, "on_each_pair's_order": {"agree": 3, "disagree": 0}, "mean_difference": -0.103, "mean_absolute_difference_as_percent_of_the_mean_size": 5.9, "mean_absolute_difference_in_changes_between_members_as_percent_of_their_mean_size": 15.9}, "r²SCAN-D4 against ωB97M-V": {"on_each_member's_sign": {"agree": 3, "disagree": 0}, "on_each_pair's_order": {"agree": 3, "disagree": 0}, "mean_difference": -0.11, "mean_absolute_difference_as_percent_of_the_mean_size": 7.2, "mean_absolute_difference_in_changes_between_members_as_percent_of_their_mean_size": 20.1}, "B2GP-PLYP-D3(BJ) against ωB97M-V": {"on_each_member's_sign": {"agree": 3, "disagree": 0}, "on_each_pair's_order": {"agree": 3, "disagree": 0}, "mean_difference": -0.0433, "mean_absolute_difference_as_percent_of_the_mean_size": 2.2, "mean_absolute_difference_in_changes_between_members_as_percent_of_their_mean_size": 6.4}, "CCSD(T) against ωB97M-V": {"on_each_member's_sign": {"agree": 3, "disagree": 0}, "on_each_pair's_order": {"agree": 3, "disagree": 0}, "mean_difference": -0.05, "mean_absolute_difference_as_percent_of_the_mean_size": 2.7, "mean_absolute_difference_in_changes_between_members_as_percent_of_their_mean_size": 4.5}}}]}